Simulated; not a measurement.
{"formula": "Li3Cu2FeO6", "space_group": "C2/m", "property": "refractive index and optical absorption", "method": {"name": "r²SCAN+U by independent particles, moved to HSE06's gap, without excitons, local fields, phonons or spin–orbit coupling", "program": "dft", "known_error": "We have no test on magnets, and in our tests on 54 other crystals with direct gaps over 1.2 eV, it missed the refractive index measured below the gap by 3% on average."}, "notes": ["The onsets share the error of HSE06's gap. In our tests on 44 magnetic insulators of 3d metals, HSE06 missed the measured gap, mostly an edge of absorption, by 0.7 eV on average, and was usually too wide.", "The remaining notes are on the crystal's structure and ground state.", "r²SCAN binds monovalent Cu in oxides too weakly against divalent Cu and the metal, by about 0.1 eV for each Cu atom in our test against measurement. So it makes Cu₂O unstable against CuO and Cu, though the real one is stable.", "r²SCAN+U can choose the wrong magnetic order, or give one to a crystal that really has none."], "caution": "Some of these results are doubtful; see the notes after them.", "structure": {"cell": {"a": 12.734, "b": 2.912, "c": 5.837, "beta": 103.78}, "sites": [["Li", "2a", 0, 0, 0], ["Li", "4i", 0.3294, 0, 0.6669], ["Cu", "4i", 0.333, 0, 0.165], ["Fe", "2c", 0, 0, 0.5], ["O", "4i", 0.1642, 0, 0.5976], ["O", "4i", 0.1727, 0, 0.0703], ["O", "4i", 0.496, 0, 0.2571]], "relaxed_in": "r²SCAN+U (U = 2.5 eV on Fe)", "starting_structure": "a calculated one from the Materials Project"}, "values": {"refractive_index_at_long_wavelengths": 2.44, "electronic_permittivity": 5.93, "refractive_index_at_589_nm": 2.77, "refractive_index_at_589_nm_by_polarisation": {"at 37° from c": 2.6, "along b": 2.85, "at 51° from a": 2.86}, "birefringence_at_long_wavelengths": 0.199, "birefringence_at_589_nm": 0.256, "abbe_number": null, "onset_of_direct_absorption_at_1_per_μm_eV": 2.42, "onset_above_band_gap_eV": 0.34, "onset_of_direct_absorption_at_10_per_μm_eV": 2.82, "direct_absorption_at_589_nm_per_μm": 0, "efficiency_of_an_ideal_solar_cell_0.5_μm_thick_by_direct_absorption_percent": 12.9}, "ground_state": {"method": "r²SCAN+U", "program": "dft", "energy_above_hull_meV_per_atom": 26, "magnetic_order": "antiferromagnetic"}, "notes_on_the_results": {"notes": ["Every transition is moved up by 1.21 eV, which makes the least direct gap 2.21 eV, as in HSE06. The band gap in HSE06 is 2.08 eV, and without phonons nothing is absorbed between the two.", "The transition across r²SCAN+U's least direct gap is forbidden or nearly so: its Kane energy 2|p|²/m is under 0.01 eV. No transition at that point up to 3.0 eV higher has a mean Kane energy of 1 eV.", "Some polarisation reaches 1 per μm at 2.22 eV, and at 2.44 eV all of them do, a spread of 0.22 eV. The first polarisation lies along b and the last at 28° from c, 90° apart. In between, the strongest absorption falls back to 0.37 per μm, at 2.34 eV.", "Up to 9 eV, the mean ε₂, smoothed by 0.1 eV, has peaks of 11 at 3.3 eV, 4.1 at 5.9 eV and 3.0 at 6.9 eV.", "The mean index rises by 0.4305 from 656 to 486 nm, for an Abbe number of 4.1, which doesn't count, since the crystal absorbs at or near those wavelengths.", "Sunlight (AM1.5G) offers 13.0 mA/cm² above the band gap of 2.08 eV, of which a film 500 nm thick on a mirror, with no reflection at its front, absorbs 7.9 by direct transitions. With only the radiative loss of a perfect absorber with that gap, a film's efficiency would be 12.9%. That is as uncertain as the absorption near the edge.", "The shift exceeds the gap that it corrects, so the strength of the absorption near the edge is uncertain. Where that absorption is strong, the index is uncertain too, even at long wavelengths. In a magnet one shift for all transitions is crude, and those within an ion's own shell, which colour many such crystals, are missing.", "The remaining notes are on the crystal's structure and ground state.", "The crystal has moments on Cu, which has no U, and in our tests on such compounds the gap in r²SCAN+U was typically a third of HSE06's."]}, "run_times": {"this_property": ["HSE06 single point with band energies (24 atoms, 48 k-points, bands at 7 k-points, spin-polarised): 90 s on 16 vCPUs (Intel Xeon).", "r²SCAN+U single point with independent-particle optics (24 atoms, 180 k-points, 164 bands, k·p interpolation between the k-points, spin-polarised): 91 s on 16 vCPUs (Intel Xeon).", "r²SCAN+U single point with independent-particle optics (24 atoms, 180 k-points, 1 k-point for the optics, 39 empty bands, spin-polarised): 48 s on 16 vCPUs (Intel Xeon).", "Together these used 61 vCPU-minutes."]}}